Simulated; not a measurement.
{"formula": "SrGdAuTe3", "space_group": "Cmcm", "property": "electric field gradients and quadrupole couplings", "method": {"name": "r²SCAN+rVV10", "program": "dft", "known_error": "These runs use the DFT code's usual PAW data, as the ground state did."}, "notes": ["The gradients are for atoms at rest. Vzz is the tensor's principal value of largest size. A coupling is the size of eQVzz/h, for the isotope's tabulated quadrupole moment Q (Stone, IAEA, INDC(NDS)-0833, 2021). A site's number counts its element's sites in the structure's order.", "Spin–orbit coupling is left out, which can move the gradients at and beside Gd, Au and Te. In our tests it moved some heavy elements' by next to nothing, and Bi's in Bi₂Se₃ by over half.", "The gradient at Gd is less sure than the known error says: in our tests on three metals, Gd's was 0.4 to 1.6 times the measured one.", "The gradients are those of the magnetic state, whose order, uneven filling of the orbitals or slight distortion can give a site a gradient or an asymmetry that the structure's symmetry forbids. Where it makes a site's atoms differ, the largest is given. An NQR line leaves out the hyperfine field of that order, which would split it.", "The remaining notes are on the crystal's structure and ground state.", "Without spin–orbit coupling, a narrow gap in r²SCAN+rVV10 of a compound of Sb, Te, Hg or Tl can be too wide as well as too narrow.", "With spin–orbit coupling a gap in r²SCAN+rVV10 is usually too narrow, so it needn't be nearer the real one than the gap without.", "r²SCAN+rVV10 can choose the wrong magnetic order, or give one to a crystal that really has none."], "caution": "Some of these results are doubtful; see the notes after them.", "structure": {"cell": {"a": 4.373, "b": 14.658, "c": 11.388}, "sites": [["Sr", "4c", 0, 0.2371, 0.25], ["Gd", "4a", 0, 0, 0], ["Au", "4c", 0, 0.5325, 0.25], ["Te", "4c", 0, 0.9119, 0.25], ["Te", "8f", 0, 0.3549, 0.5567]], "relaxed_in": "r²SCAN+rVV10", "starting_structure": "a calculated one from the Alexandria database"}, "values": {"sites": {"Sr": {"Vzz_1e21_V_per_m2": -2.04, "asymmetry": 0.08, "isotope": "87Sr", "quadrupole_coupling_size_MHz": 15.0, "highest_NQR_line_MHz": 2.5}, "Gd": {"Vzz_1e21_V_per_m2": -4.36, "asymmetry": 0.93, "isotope": "155Gd", "quadrupole_coupling_size_MHz": 134, "highest_NQR_line_MHz": 76.1}, "Au": {"Vzz_1e21_V_per_m2": 6.19, "asymmetry": 0.82, "Vzz_axis": "along a", "isotope": "197Au", "quadrupole_coupling_size_MHz": 81.9, "highest_NQR_line_MHz": 45.3}, "Te1": {"Vzz_1e21_V_per_m2": -19.9, "asymmetry": 0.27}, "Te2": {"Vzz_1e21_V_per_m2": 26.9, "asymmetry": 0.08}}}, "ground_state": {"method": "r²SCAN+rVV10", "program": "dft", "energy_above_hull_meV_per_atom": 4, "magnetic_order": "antiferromagnetic", "kind_of_order_is_decided_in_this_method": false}, "notes_on_the_results": {"notes": ["By Löwdin's projections in the DFT code, Au's d orbitals hold 9.76 electrons, and dxy + dx²−y² − (dxz + dyz)/2 − dz² is −0.01, with z along the axis of Vzz. These counts move charge from anions to cations, so they compare only between sites with like neighbours, and to about 0.03 electron. A positive imbalance makes Vzz more positive, but uneven p orbitals, which aren't counted, often outweigh it.", "The gradient at Au is less sure than the known error says. Those of linear gold(I) were 11 to 38% too small, and those of square-planar gold(III) up to 1.9 mm/s off, most of all where the measured one is near zero.", "Where the asymmetry is near 1, Vzz's sign and axis say little.", "The remaining notes are on the crystal's structure and ground state.", "The magnetic order is undecided, since the lowest states are too close to rank with confidence.", "The gap depends on the order: in r²SCAN+rVV10 and on the same k-points, another state, with a net moment of 7.0 μB per formula unit, has a gap that is 0.17 eV narrower."]}, "run_times": {"this_property": ["r²SCAN+rVV10 single point with electric field gradients (12 atoms, 120 k-points, spin-polarised): 2.2 min on 4 vCPUs (Intel Xeon).", "r²SCAN+rVV10 single point (12 atoms, 120 k-points, spin-polarised): 2.2 min on 16 vCPUs (Intel Xeon).", "Together these used 45 vCPU-minutes."]}}